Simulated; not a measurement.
{"material": "amorphous In₂O₃ on monolayer WSe₂", "family": "amorphous insulators on monolayer channels", "design": {"channel": "WSe2", "host": "In", "guest": null, "share": 0.2, "nitrogen": 0}, "what": "one periodic stack of amorphous In₂O₃ and monolayer WSe₂, with two interfaces", "formula": "In56W12H8O88Se24", "method": "A stack is periodic, with one perfect trigonal prismatic sheet of 12 formula units between the two faces of a film of the insulator. The film was melted and quenched alone by the learned potential PET-MAD, with every mass set to 25 u, and four hydrogens on each face, which extra anions balance (two H₂O in an oxide). Restraints kept it within 21 Å, the anions apart, and each hydrogen on an anion near its face. That potential, with D3's dispersion, laid the sheet on the film and set the stack's height. Then r²SCAN+rVV10 relaxed its atoms for up to about eight steps at Γ, and r²SCAN at one other k-point lined up the sheet and the film's middle by the potentials at their atoms. The insulator's edges are medians over 6 cells of the glass alone, which PET-MAD quenched and r²SCAN relaxed. They are from PBE0 with 1/ε∞ of exact exchange, in one snapshot of PET-MAD's zero-point and 300 K vibrations. The sheet is cut from the 2H crystal, as r²SCAN+rVV10 relaxes that. Its edges are the free sheet's in HSE06, each moved as spin–orbit coupling moves r²SCAN's. The code is our DFT code, but for the crystal, the spin–orbit shifts and the glass's ε∞, which are VASP's.", "check_against_measurements": {"summary": "This method failed its check, against 20 barriers for holes by photoemission on MoS₂ and WS₂ of one or more layers. A change of insulator was 1.31 eV off (root mean square), where 0.5 was allowed and predicting no change gives 1.28. The values were 1.0 eV off, and the worst, one each of TiO₂ and ZnO, 2.5 eV. Three changes of channel on silica were 0.95 eV off, against 0.57. Six conduction edges by internal photoemission were from 0.4 eV too low to 1.4 eV too high. These figures are from before hydrogen was tethered to the anions in the melt. The channel's gap, which the barrier for electrons subtracts, is unchecked, as are the density, the permittivity and the bonds.", "properties": {}}, "caveats": ["The barriers rest on the dipoles of the film's faces, which the potential and the assumed amount of hydrogen set, and the standard errors leave that out. The potential feels no long-range field, and nothing keeps a film unpolarised. So a stack's barriers are for the film's middle, between faces whose own can differ by 2 eV. An insulator that is grown on a sheet may meet it quite differently, and its screening of the sheet's gap isn't included.", "A stack has a gap if r²SCAN gives it over 0.3 eV at its one k-point. The others are averaged in, and the mean is unsound if they are the majority.", "By our own rule, a cell is partly crystallised if its cations' strongest Bragg peak is over half a perfect crystal's. Glassy ones have 0.15 to 0.4 of it, and some lie between.", "The hybrid's gaps of these glasses can miss those of real films by about 2 eV either way. Silica's is 9.9 eV against a measured 8.9 (Afanas'ev and Stesmans, 2000).", "The quick quench leaves defects in some films, such as molecules of water, or silicon with under four anions."], "this_stack": {"electron_barrier_ev": -2.16, "hole_barrier_ev": 2.751, "r2scan_gap_at_one_k_point_ev": 0.54}, "mean_of_all_stacks": {"electron_barrier_ev": -1.745, "hole_barrier_ev": 2.335, "percent_with_a_gap": 100.0}, "partly_crystallised": false, "strongest_bragg_peak_of_the_cations": 0.334, "closest_pair_across_without_hydrogen": {"atoms": "Se–O", "angstrom": 2.72}, "hydrogens_on_no_anion": 0, "oxygens_with_two_or_more_hydrogens": 0, "quench_ps": 15.3, "structure_from_learned_potential": {"lattice_angstrom": [[11.424, 0.0, 0.0], [-5.712, 9.894, 0.0], [0.0, 0.0, 26.691]], "sites_fractional": [["W", 0.1827, 0.6643, 0.0565], ["Se", 0.8486, 0.3312, 0.9955], ["Se", 0.8498, 0.3302, 0.1193], ["W", 0.349, 0.9964, 0.0554], ["Se", 0.0146, 0.6629, 0.9944], ["Se", 0.0171, 0.6651, 0.1194], ["W", 0.1824, 0.1642, 0.0561], ["Se", 0.8482, 0.8296, 0.9951], ["Se", 0.8521, 0.8334, 0.1199], ["W", 0.349, 0.4993, 0.057], ["Se", 0.0152, 0.1646, 0.994], ["Se", 0.0163, 0.1653, 0.1185], ["W", 0.5162, 0.8311, 0.0572], ["Se", 0.1826, 0.4981, 0.9941], ["Se", 0.1822, 0.4983, 0.1193], ["W", 0.5169, 0.3321, 0.0571], ["Se", 0.1821, 0.9971, 0.9936], ["Se", 0.1851, 0.9986, 0.1178], ["W", 0.6831, 0.6652, 0.0587], ["Se", 0.3506, 0.3334, 0.9952], ["Se", 0.3481, 0.3309, 0.1184], ["W", 0.8491, 0.9975, 0.057], ["Se", 0.518, 0.6649, 0.9953], ["Se", 0.5149, 0.6647, 0.1203], ["W", 0.6837, 0.1635, 0.0568], ["Se", 0.35, 0.8298, 0.9938], ["Se", 0.3487, 0.8314, 0.1187], ["W", 0.8492, 0.4978, 0.0576], ["Se", 0.5178, 0.1656, 0.9943], ["Se", 0.516, 0.1619, 0.1173], ["W", 0.0167, 0.8311, 0.0567], ["Se", 0.6836, 0.5005, 0.9962], ["Se", 0.6822, 0.4962, 0.1206], ["W", 0.0165, 0.3321, 0.0567], ["Se", 0.6828, 0.997, 0.9943], ["Se", 0.683, 0.9978, 0.1195], ["In", 0.0091, 0.5567, 0.7656], ["O", 0.6893, 0.375, 0.9107], ["In", 0.8662, 0.3667, 0.3722], ["In", 0.4721, 0.5614, 0.2784], ["O", 0.7771, 0.471, 0.4741], ["In", 0.5727, 0.5877, 0.7998], ["O", 0.7246, 0.8599, 0.6307], ["O", 0.3943, 0.5481, 0.7612], ["In", 0.5433, 0.7514, 0.5829], ["In", 0.621, 0.8671, 0.6988], ["O", 0.2381, 0.0354, 0.5166], ["O", 0.2062, 0.2776, 0.5775], ["O", 0.2181, 0.8147, 0.6063], ["O", 0.8315, 0.52, 0.7294], ["O", 0.6485, 0.548, 0.269], ["O", 0.3144, 0.6872, 0.4304], ["In", 0.6269, 0.4738, 0.3521], ["O", 0.2913, 0.8453, 0.8192], ["O", 0.2198, 0.4525, 0.6766], ["In", 0.5739, 0.3829, 0.5947], ["O", 0.3552, 0.2087, 0.8861], ["O", 0.4515, 0.7149, 0.6583], ["O", 0.831, 0.4316, 0.2952], ["In", 0.2265, 0.6208, 0.6374], ["O", 0.5037, 0.956, 0.225], ["O", 0.573, 0.7549, 0.8302], ["O", 0.9426, 0.4106, 0.8919], ["O", 0.0905, 0.632, 0.6898], ["In", 0.1406, 0.8266, 0.5355], ["In", 0.938, 0.6466, 0.4366], ["O", 0.5862, 0.1245, 0.8291], ["O", 0.019, 0.9628, 0.8474], ["O", 0.5849, 0.1934, 0.7369], ["O", 0.5808, 0.1532, 0.5065], ["O", 0.2766, 0.0851, 0.7926], ["In", 0.889, 0.5201, 0.6513], ["In", 0.2401, 0.6194, 0.4992], ["In", 0.3365, 0.8503, 0.2742], ["O", 0.0187, 0.5679, 0.3822], ["O", 0.4617, 0.7334, 0.2685], ["O", 0.922, 0.2413, 0.3324], ["In", 0.1989, 0.0976, 0.5858], ["O", 0.1101, 0.1917, 0.7426], ["In", 0.7475, 0.0689, 0.609], ["O", 0.6738, 0.3466, 0.6521], ["O", 0.5345, 0.4241, 0.424], ["In", 0.1818, 0.4035, 0.7552], ["In", 0.7842, 0.0585, 0.3765], ["O", 0.9207, 0.1012, 0.5145], ["In", 0.8702, 0.9058, 0.4942], ["In", 0.8828, 0.4576, 0.5363], ["O", 0.8307, 0.0886, 0.8248], ["O", 0.0489, 0.8267, 0.7453], ["O", 0.4075, 0.0835, 0.4167], ["O", 0.3294, 0.6171, 0.5679], ["In", 0.6387, 0.9153, 0.2724], ["O", 0.4306, 0.5579, 0.48], ["O", 0.6213, 0.9468, 0.5466], ["O", 0.5148, 0.3832, 0.5219], ["O", 0.3397, 0.0302, 0.2895], ["O", 0.4362, 0.2575, 0.2098], ["In", 0.9597, 0.9921, 0.2728], ["In", 0.5717, 0.2815, 0.4568], ["O", 0.8258, 0.0477, 0.2389], ["In", 0.632, 0.3675, 0.2473], ["In", 0.4546, 0.0055, 0.5578], ["O", 0.9234, 0.0139, 0.4201], ["O", 0.7837, 0.9086, 0.328], ["In", 0.6322, 0.5736, 0.4824], ["In", 0.0349, 0.3052, 0.5746], ["In", 0.2958, 0.1843, 0.272], ["O", 0.422, 0.3174, 0.6918], ["O", 0.503, 0.5228, 0.6055], ["In", 0.4262, 0.8997, 0.431], ["O", 0.8114, 0.8943, 0.7361], ["O", 0.3787, 0.8549, 0.3526], ["In", 0.3648, 0.4566, 0.4103], ["O", 0.6779, 0.2311, 0.2188], ["In", 0.116, 0.8592, 0.8181], ["In", 0.4306, 0.5162, 0.6808], ["O", 0.9811, 0.8339, 0.3027], ["In", 0.9493, 0.0722, 0.6942], ["O", 0.6336, 0.9796, 0.4322], ["O", 0.692, 0.7349, 0.537], ["O", 0.0368, 0.3622, 0.242], ["In", 0.806, 0.8965, 0.8197], ["O", 0.6639, 0.2942, 0.3852], ["O", 0.0523, 0.6352, 0.5013], ["In", 0.8272, 0.2345, 0.2613], ["O", 0.1642, 0.3238, 0.8362], ["In", 0.1351, 0.842, 0.674], ["In", 0.8396, 0.7213, 0.7314], ["O", 0.0214, 0.4849, 0.6], ["O", 0.8728, 0.2407, 0.432], ["O", 0.8283, 0.2556, 0.5552], ["In", 0.7323, 0.1508, 0.7695], ["O", 0.948, 0.1453, 0.6238], ["In", 0.2553, 0.1421, 0.7179], ["O", 0.505, 0.5674, 0.3548], ["In", 0.4223, 0.0161, 0.778], ["O", 0.1815, 0.5658, 0.7924], ["In", 0.2257, 0.6444, 0.3608], ["O", 0.4977, 0.2919, 0.3125], ["In", 0.5539, 0.2718, 0.8568], ["In", 0.2187, 0.0583, 0.438], ["In", 0.3576, 0.4385, 0.5428], ["O", 0.5477, 0.007, 0.628], ["In", 0.7375, 0.1112, 0.4927], ["O", 0.7869, 0.7055, 0.8102], ["In", 0.3853, 0.725, 0.7981], ["O", 0.9828, 0.646, 0.8331], ["O", 0.9304, 0.3377, 0.7725], ["O", 0.1196, 0.1384, 0.3173], ["O", 0.9155, 0.7259, 0.6571], ["O", 0.5506, 0.3975, 0.8024], ["In", 0.9709, 0.2887, 0.8447], ["O", 0.5157, 0.9001, 0.7548], ["O", 0.3333, 0.8513, 0.5065], ["O", 0.3038, 0.3783, 0.2651], ["O", 0.6543, 0.0775, 0.3192], ["O", 0.1551, 0.6704, 0.2879], ["In", 0.6165, 0.393, 0.7284], ["O", 0.8048, 0.7353, 0.4492], ["O", 0.1283, 0.4031, 0.5045], ["In", 0.96, 0.6421, 0.307], ["In", 0.8165, 0.7476, 0.5977], ["O", 0.7628, 0.0831, 0.6985], ["In", 0.5065, 0.1361, 0.6652], ["O", 0.12, 0.0654, 0.219], ["O", 0.6281, 0.5894, 0.7171], ["O", 0.069, 0.8625, 0.422], ["O", 0.2274, 0.2456, 0.4361], ["O", 0.3261, 0.0008, 0.7039], ["In", 0.182, 0.1574, 0.8387], ["O", 0.4141, 0.1564, 0.5989], ["In", 0.0435, 0.2293, 0.4539], ["O", 0.7918, 0.5425, 0.5826], ["In", 0.5009, 0.1203, 0.3423], ["O", 0.8248, 0.6265, 0.3669], ["O", 0.986, 0.8763, 0.5529], ["O", 0.1158, 0.0275, 0.658], ["In", 0.1285, 0.3234, 0.3067], ["In", 0.8956, 0.843, 0.3746], ["O", 0.2033, 0.4504, 0.3688], ["H", 0.5442, 0.0551, 0.2243], ["H", 0.0647, 0.4574, 0.2422], ["H", 0.4395, 0.1801, 0.1972], ["H", 0.1128, 0.1277, 0.1965], ["H", 0.8952, 0.6439, 0.8317], ["H", 0.977, 0.4979, 0.8754], ["H", 0.7766, 0.3829, 0.9025], ["H", 0.3594, 0.2561, 0.9167]]}, "structure_after_r2scan": {"lattice_angstrom": [[11.424, 0.0, 0.0], [-5.712, 9.894, 0.0], [0.0, 0.0, 26.691]], "sites_fractional": [["W", 0.1589, 0.6428, 0.0552], ["Se", 0.8255, 0.3098, 0.9939], ["Se", 0.8274, 0.3093, 0.1186], ["W", 0.3259, 0.9756, 0.0545], ["Se", 0.9905, 0.6412, 0.9929], ["Se", 0.9932, 0.6434, 0.1183], ["W", 0.1583, 0.1418, 0.0549], ["Se", 0.8243, 0.8082, 0.9938], ["Se", 0.8286, 0.812, 0.1191], ["W", 0.3254, 0.478, 0.056], ["Se", 0.9915, 0.1431, 0.9926], ["Se", 0.9929, 0.1438, 0.1176], ["W", 0.4932, 0.8105, 0.0562], ["Se", 0.1597, 0.477, 0.9927], ["Se", 0.1591, 0.4775, 0.1185], ["W", 0.4928, 0.3104, 0.0563], ["Se", 0.1587, 0.9753, 0.992], ["Se", 0.161, 0.9761, 0.1172], ["W", 0.6592, 0.6437, 0.0578], ["Se", 0.3264, 0.3116, 0.994], ["Se", 0.3235, 0.3094, 0.1176], ["W", 0.8255, 0.9762, 0.0559], ["Se", 0.4944, 0.6441, 0.9941], ["Se", 0.4911, 0.6436, 0.1195], ["W", 0.6607, 0.1427, 0.056], ["Se", 0.3267, 0.8088, 0.9926], ["Se", 0.3249, 0.8097, 0.1179], ["W", 0.825, 0.4757, 0.0564], ["Se", 0.4949, 0.145, 0.993], ["Se", 0.4925, 0.1407, 0.1169], ["W", 0.9932, 0.8098, 0.0554], ["Se", 0.6589, 0.4791, 0.995], ["Se", 0.6586, 0.4748, 0.1199], ["W", 0.9936, 0.3112, 0.0555], ["Se", 0.6594, 0.9761, 0.9931], ["Se", 0.66, 0.9765, 0.1189], ["In", 0.0318, 0.5792, 0.7654], ["O", 0.7088, 0.3973, 0.9059], ["In", 0.8621, 0.3737, 0.3713], ["In", 0.4714, 0.5718, 0.2802], ["O", 0.7768, 0.4772, 0.4752], ["In", 0.5928, 0.5907, 0.8015], ["O", 0.7322, 0.8565, 0.6325], ["O", 0.4094, 0.5474, 0.7658], ["In", 0.551, 0.747, 0.5844], ["In", 0.6405, 0.8605, 0.7023], ["O", 0.2627, 0.0629, 0.5155], ["O", 0.206, 0.2712, 0.5769], ["O", 0.2192, 0.898, 0.5961], ["O", 0.8516, 0.5238, 0.7277], ["O", 0.6458, 0.5547, 0.2716], ["O", 0.321, 0.6824, 0.4309], ["In", 0.6176, 0.4728, 0.3534], ["O", 0.3149, 0.8551, 0.8215], ["O", 0.2312, 0.4371, 0.6819], ["In", 0.5847, 0.3909, 0.5971], ["O", 0.3652, 0.2167, 0.8816], ["O", 0.4619, 0.7114, 0.6614], ["O", 0.8285, 0.4394, 0.2954], ["In", 0.2336, 0.5908, 0.6401], ["O", 0.4928, 0.9602, 0.2241], ["O", 0.5959, 0.7636, 0.8287], ["O", 0.9562, 0.416, 0.8953], ["O", 0.117, 0.6458, 0.6824], ["In", 0.1349, 0.8442, 0.5209], ["In", 0.9346, 0.652, 0.4378], ["O", 0.6039, 0.1323, 0.8277], ["O", 0.0342, 0.9675, 0.8449], ["O", 0.6005, 0.1938, 0.7345], ["O", 0.5762, 0.15, 0.5055], ["O", 0.2881, 0.0841, 0.7908], ["In", 0.9066, 0.5242, 0.65], ["In", 0.2441, 0.6264, 0.5016], ["In", 0.3306, 0.8544, 0.2755], ["O", 0.0146, 0.5756, 0.3832], ["O", 0.456, 0.7407, 0.2696], ["O", 0.918, 0.2476, 0.3317], ["In", 0.1938, 0.0863, 0.5883], ["O", 0.1264, 0.1948, 0.7474], ["In", 0.7521, 0.0613, 0.6079], ["O", 0.6901, 0.3511, 0.6521], ["O", 0.528, 0.4264, 0.4255], ["In", 0.1927, 0.407, 0.7606], ["In", 0.7773, 0.0657, 0.3751], ["O", 0.938, 0.1225, 0.5103], ["In", 0.8506, 0.9134, 0.4976], ["In", 0.8892, 0.4605, 0.5359], ["O", 0.8464, 0.0934, 0.8233], ["O", 0.0692, 0.7984, 0.7481], ["O", 0.4068, 0.0888, 0.4165], ["O", 0.3352, 0.6214, 0.5701], ["In", 0.6325, 0.9249, 0.2694], ["O", 0.4376, 0.5645, 0.4846], ["O", 0.671, 0.9422, 0.5414], ["O", 0.5212, 0.3834, 0.5238], ["O", 0.3303, 0.0324, 0.2909], ["O", 0.4331, 0.2667, 0.2105], ["In", 0.9556, 0.9992, 0.2749], ["In", 0.5687, 0.2832, 0.457], ["O", 0.8239, 0.0564, 0.2393], ["In", 0.6275, 0.3751, 0.2472], ["In", 0.425, 0.0246, 0.5553], ["O", 0.9119, 0.012, 0.4181], ["O", 0.7678, 0.9111, 0.3262], ["In", 0.6356, 0.5727, 0.4839], ["In", 0.0328, 0.2931, 0.5679], ["In", 0.2913, 0.1896, 0.2717], ["O", 0.4418, 0.3276, 0.6953], ["O", 0.5028, 0.5199, 0.6076], ["In", 0.4244, 0.9007, 0.4315], ["O", 0.8358, 0.9018, 0.7369], ["O", 0.3685, 0.8571, 0.3546], ["In", 0.3656, 0.476, 0.4133], ["O", 0.6738, 0.2391, 0.2189], ["In", 0.1365, 0.8649, 0.821], ["In", 0.4463, 0.5179, 0.6854], ["O", 0.9687, 0.8388, 0.3091], ["In", 0.9673, 0.084, 0.6948], ["O", 0.6317, 0.985, 0.4319], ["O", 0.6965, 0.7209, 0.5412], ["O", 0.0351, 0.3676, 0.2416], ["In", 0.8228, 0.9006, 0.8205], ["O", 0.6602, 0.3006, 0.3852], ["O", 0.0535, 0.6358, 0.5026], ["In", 0.8255, 0.244, 0.26], ["O", 0.1718, 0.3301, 0.839], ["In", 0.1533, 0.8503, 0.6726], ["In", 0.8603, 0.7266, 0.7325], ["O", 0.0318, 0.4784, 0.6], ["O", 0.8692, 0.2482, 0.4311], ["O", 0.8278, 0.2586, 0.5541], ["In", 0.7506, 0.1589, 0.7685], ["O", 0.9535, 0.1464, 0.6233], ["In", 0.2746, 0.1515, 0.7171], ["O", 0.5056, 0.5789, 0.3569], ["In", 0.4389, 0.0209, 0.7768], ["O", 0.2036, 0.5839, 0.7874], ["In", 0.2198, 0.6475, 0.3629], ["O", 0.4916, 0.2954, 0.3125], ["In", 0.5659, 0.2746, 0.8577], ["In", 0.2225, 0.0727, 0.4379], ["In", 0.3612, 0.4319, 0.544], ["O", 0.5496, 0.0097, 0.6146], ["In", 0.7374, 0.1167, 0.4927], ["O", 0.8067, 0.7101, 0.8104], ["In", 0.4058, 0.7325, 0.7991], ["O", 0.0063, 0.6519, 0.8385], ["O", 0.9493, 0.3489, 0.7739], ["O", 0.1163, 0.1464, 0.3179], ["O", 0.9349, 0.7344, 0.6578], ["O", 0.5726, 0.4017, 0.8014], ["In", 0.976, 0.2915, 0.8474], ["O", 0.5292, 0.9014, 0.7533], ["O", 0.3337, 0.8535, 0.5056], ["O", 0.3041, 0.3873, 0.268], ["O", 0.6472, 0.083, 0.3185], ["O", 0.1485, 0.676, 0.2898], ["In", 0.6372, 0.3966, 0.7281], ["O", 0.8024, 0.7451, 0.4505], ["O", 0.1343, 0.4102, 0.5019], ["In", 0.9546, 0.6492, 0.3087], ["In", 0.8351, 0.7559, 0.5985], ["O", 0.771, 0.0812, 0.6978], ["In", 0.526, 0.1356, 0.6625], ["O", 0.1145, 0.064, 0.2212], ["O", 0.6477, 0.5988, 0.7182], ["O", 0.0888, 0.8635, 0.4421], ["O", 0.2278, 0.2558, 0.4324], ["O", 0.3429, 0.0057, 0.7019], ["In", 0.1911, 0.1637, 0.8336], ["O", 0.4237, 0.1778, 0.6041], ["In", 0.0452, 0.242, 0.4473], ["O", 0.8057, 0.549, 0.584], ["In", 0.4943, 0.1243, 0.3422], ["O", 0.8159, 0.6265, 0.3693], ["O", 0.9888, 0.8982, 0.5508], ["O", 0.1198, 0.0336, 0.6641], ["In", 0.126, 0.3312, 0.307], ["In", 0.8543, 0.8308, 0.3749], ["O", 0.1952, 0.4518, 0.3711], ["H", 0.5328, 0.0592, 0.2228], ["H", 0.0655, 0.4631, 0.2388], ["H", 0.4372, 0.1923, 0.195], ["H", 0.1049, 0.1199, 0.1961], ["H", 0.9174, 0.646, 0.8391], ["H", 0.994, 0.505, 0.8796], ["H", 0.7926, 0.3949, 0.9006], ["H", 0.3648, 0.2603, 0.9127]]}, "definitions": "The barrier for holes is the channel's valence edge less the insulator's, and that for electrons is the insulator's conduction edge less the channel's. By our own rule, the glass's valence edge passes over one filled level for every 20 anions, which in oxides usually puts it 0.2 to 0.7 eV under the highest, and with nitrogen can put it further. Its conduction edge passes over up to as many empty levels that are spread over fewer than ten atoms.", "run_times": ["r²SCAN and HSE06 on the channel in our DFT code, 2 runs (3 to 12 atoms): 24 to 45 s each on 16 vCPUs (AMD EPYC, Intel Xeon).", "melt, quench and vibrations of the glass with PET-MAD, 6 runs (115 atoms): 1,498 to 3,510 s each on 4 vCPUs (AMD EPYC, Intel Xeon).", "r²SCAN relaxation of the glass in our DFT code, 6 runs (115 atoms): 99 to 531 s each on 16 vCPUs (AMD EPYC, Intel Xeon).", "levels of the glass in our DFT code, once with HSE06 and twice with dielectric-dependent PBE0, 6 runs (115 atoms): 359 to 813 s each on 16 vCPUs (AMD EPYC, Intel Xeon).", "melt and quench of the film with PET-MAD, 16 runs (152 atoms): 2,346 to 2,869 s each on 4 vCPUs (AMD EPYC).", "relaxation of the sheet on the film with PET-MAD and D3, 16 runs (188 atoms): 472 to 1,259 s each on 4 vCPUs (AMD EPYC).", "r²SCAN+rVV10 relaxation of the stack in our DFT code, 16 runs (188 atoms): 84 to 374 s each on 16 vCPUs (AMD EPYC, Intel Xeon)."]}